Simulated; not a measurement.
{"material": "amorphous SiO₂/largely crystalline HfO₂ with an oxide layer of 50% Ga and 50% In", "family": "dipole layers between amorphous silica and largely crystalline hafnia", "design": {"dopant": "Ga", "codopant": "In", "share": 50}, "added_cations_1e14_per_cm2": {"Ga": 3.63, "In": 3.63}, "method": "Learned potentials made this structure. NEP89 quenched the two films, and PET-MAD relaxed them, and then, with every mass set to 25 u, melted the middle of the stack at 5000 K, held it at 3200 K for 4.5 ps, cooled it to 1400 K in 9 ps and then to 100 K, and relaxed it. r²SCAN at 500 eV (PAW, Γ point, dipole correction) then relaxed it for up to 12 steps, towards 0.12 eV/Å. Atoms tagged 0 stayed where the potentials put them, and those tagged 2 moved as one body. The undoped stacks' and crystalline oxides' values were calculated beforehand in the DFT code, with the same PAW files. A threshold shift is the vacuum step of a blank, which is the same stack with a layer of HfO₂, less this stack's.", "check_against_measurements": "This method missed its check: for six elements, differences between mean shifts were 0.32 V off, where 0.25 was allowed and predicting no change gives 0.44. That supports a large change's direction, and not its size. The other quantities are unchecked. No measured shift was compared for Ga. No measured shift was compared for In.", "limits": "There is no silicon channel, gate metal or fixed charge, and the layer was put at the interface by hand. The potentials have no explicit long-range electrostatics. PET-MAD's energies favour large dipoles more than r²SCAN's do, so it probably exaggerates differences between layers. The slab's free faces can set its gap. The melt's height is fixed by an assumed volume for each oxide, which the added thickness mostly repeats.", "note": "This is one small glass. Its step scatters from glass to glass by 0.6 to 1.2 V, depending on the layer, so only the mean of many is a prediction. A state's shares are as the DFT code divides it among the atoms, and another division would give other shares.", "zero_of_the_shifts": "The blank only adds HfO₂ to HfO₂, which should shift nothing, yet its vacuum step lies 0.26 ± 0.05 V from that of the stack with no layer, for an unknown cause. So the zero of these shifts is unsure by about that much, and those from the blank were mostly more negative than the measured ones. This layer's mean shift is negative from the blank and positive from the stack with no layer, so the calculation doesn't show which way it moves a threshold.", "threshold_shift_of_all_cells_V": {"mean": -0.091, "standard_error": 0.069, "cells": 128, "mean_from_the_stack_with_no_layer": 0.173}, "r2SCAN": {"vacuum_step_hafnia_less_silica_eV": -0.041, "slab_gap_eV": 2.536, "highest_filled_state_shares": {"Si": 0.0, "O": 0.96, "Hf": 0.04, "Ga": 0.0, "In": 0.0}, "lowest_empty_state_shares": {"Si": 0.04, "O": 0.55, "Hf": 0.04, "Ga": 0.05, "In": 0.32}, "threshold_shift_V": -0.81, "largest_force_left_eV_per_angstrom": 0.085, "dopants": {"Ga": {"effective_coordination_number": 4.13, "oxygen_bond_angstrom": 1.861, "share_of_its_oxygens_on_Si": 0.25, "share_of_its_oxygens_on_Hf": 0.75}, "In": {"effective_coordination_number": 4.35, "oxygen_bond_angstrom": 2.099, "share_of_its_oxygens_on_Si": 0.35, "share_of_its_oxygens_on_Hf": 0.59}}, "Si_O_Si_bridges": 42, "oxygens_on_one_Si": 12, "O_O_bonds": 0}, "structure_from_the_learned_potentials": {"cell_angstrom": [10.5, 10.5, 29.0], "elements": "Si O Si O O O O O O Si O O O O Si Si O Si O Si O O O O Si O Si Si O O Si O O Si Si Si O O O Si O Si O O O Si Si Si Si O O O O O O O O O O O Si Si O O Si O O Si O O O O O O O Hf Hf O O Hf O O O Hf O O Hf O Hf O O Hf O Hf O O Hf Hf O O Hf O O Hf O O O O Hf Hf Hf O O O O O Hf O Hf O O O O O O O O Hf Hf O O O Hf Hf Hf O O O O O O Hf Hf O O Ga In O In O O O O In O Ga O O Ga O O Ga O In", "tags": "00010100001101010001111001111001111101100101001000011001000111011110001111212111112121212121211111221211212122221112212222211211122122121222122211111111111111111111", "positions_angstrom": [[9.522, 5.212, 6.497], [1.116, 10.161, 7.707], [8.882, 2.516, 6.49], [2.304, 9.868, 12.024], [2.77, 6.05, 5.664], [8.22, 2.971, 12.624], [8.828, 3.955, 5.713], [6.67, 3.954, 9.063], [2.35, 8.626, 5.782], [1.227, 9.735, 6.118], [9.284, 5.43, 12.68], [5.852, 8.518, 12.528], [7.623, 1.512, 6.223], [4.445, 7.94, 10.4], [9.323, 7.994, 6.436], [3.373, 4.371, 9.221], [2.025, 3.406, 5.402], [4.542, 7.228, 8.947], [2.175, 1.933, 7.452], [3.092, 0.449, 11.159], [8.574, 1.179, 10.661], [0.791, 1.843, 9.636], [2.576, 1.95, 11.564], [5.944, 7.46, 8.129], [6.15, 8.318, 6.749], [4.691, 0.187, 11.351], [9.669, 7.003, 12.313], [10.246, 7.981, 9.527], [2.84, 0.287, 9.542], [8.635, 5.38, 7.864], [1.447, 2.0, 5.995], [7.017, 9.595, 10.418], [6.254, 2.338, 10.983], [8.884, 8.933, 14.607], [9.316, 4.034, 11.854], [1.418, 2.807, 10.816], [1.71, 0.561, 5.274], [4.249, 3.058, 9.51], [4.191, 4.561, 17.388], [3.375, 7.465, 6.233], [9.518, 6.581, 5.654], [7.526, 1.737, 11.761], [7.717, 8.217, 6.329], [4.329, 5.67, 9.573], [3.365, 7.484, 7.858], [2.111, 4.739, 6.378], [1.122, 3.68, 15.196], [8.258, 4.146, 8.84], [6.875, 0.624, 7.389], [3.033, 4.495, 7.674], [9.944, 7.774, 7.942], [6.942, 0.477, 12.621], [0.265, 3.317, 11.839], [5.924, 9.937, 6.841], [8.842, 2.826, 8.088], [9.754, 9.489, 9.943], [4.935, 7.755, 5.777], [0.576, 4.932, 6.876], [10.242, 9.147, 5.748], [1.294, 7.687, 9.684], [8.379, 10.291, 9.817], [5.794, 2.68, 9.477], [5.98, 1.523, 8.381], [9.44, 7.111, 10.697], [6.052, 9.916, 11.684], [8.879, 4.25, 10.324], [8.827, 8.155, 13.122], [1.67, 0.915, 8.605], [10.326, 1.927, 6.118], [8.086, 10.448, 8.234], [2.07, 4.178, 10.166], [2.467, 3.124, 14.541], [4.94, 4.624, 14.957], [5.078, 0.72, 19.98], [1.428, 4.64, 23.721], [10.035, 2.196, 19.517], [8.433, 6.085, 22.191], [4.981, 10.378, 17.557], [7.002, 8.793, 18.994], [10.233, 5.506, 19.335], [10.143, 1.135, 17.704], [1.349, 0.908, 19.768], [6.676, 2.249, 21.715], [9.2, 1.564, 15.986], [1.421, 2.196, 23.658], [1.008, 5.341, 14.939], [3.176, 3.492, 23.297], [0.16, 7.985, 18.245], [6.678, 3.499, 23.301], [1.425, 6.273, 20.177], [4.931, 9.891, 23.718], [3.078, 7.197, 19.467], [10.174, 7.492, 21.7], [3.418, 0.496, 18.867], [7.997, 3.223, 15.999], [2.757, 9.094, 19.359], [6.786, 0.196, 18.997], [5.34, 5.945, 16.506], [6.681, 10.219, 21.904], [8.434, 9.897, 23.715], [6.722, 6.975, 19.582], [3.181, 4.963, 21.906], [9.703, 5.662, 17.362], [3.677, 8.847, 16.357], [10.177, 10.218, 21.894], [3.354, 2.211, 17.849], [3.176, 2.242, 21.71], [9.884, 8.036, 15.475], [4.931, 0.834, 22.195], [10.181, 8.746, 23.284], [1.428, 0.83, 22.183], [10.169, 2.246, 21.704], [0.909, 3.778, 19.581], [6.393, 5.118, 12.657], [5.738, 2.134, 15.098], [8.429, 2.204, 23.667], [4.931, 6.082, 22.194], [6.769, 5.698, 18.019], [3.182, 8.744, 23.288], [6.691, 7.497, 21.709], [3.184, 7.49, 21.705], [3.183, 10.215, 21.897], [4.925, 4.643, 23.726], [1.98, 6.006, 17.895], [2.356, 10.158, 17.102], [1.43, 7.449, 23.653], [4.855, 6.368, 20.062], [0.558, 6.95, 16.594], [6.724, 4.097, 14.361], [8.44, 7.453, 23.666], [6.68, 4.97, 21.912], [8.968, 3.73, 18.809], [8.428, 0.838, 22.189], [1.43, 6.077, 22.187], [2.432, 4.017, 18.25], [4.924, 2.2, 23.671], [8.438, 0.929, 19.95], [4.936, 7.45, 23.664], [8.43, 4.647, 23.722], [10.179, 4.964, 21.901], [4.325, 7.465, 17.689], [6.686, 8.747, 23.294], [10.176, 3.493, 23.293], [1.432, 9.891, 23.708], [3.259, 6.628, 12.655], [5.876, 8.584, 14.341], [2.339, 7.994, 11.335], [2.187, 7.712, 15.454], [5.171, 6.477, 11.913], [4.805, 9.962, 15.01], [10.344, 2.771, 14.868], [4.836, 7.372, 15.156], [8.496, 6.191, 20.069], [3.983, 2.931, 15.842], [9.277, 0.016, 14.731], [5.963, 0.545, 16.007], [0.743, 7.214, 12.696], [7.442, 0.739, 17.095], [1.988, 6.583, 13.964], [1.245, 3.59, 16.824], [7.375, 8.929, 15.218], [8.147, 4.656, 17.188], [7.211, 5.567, 15.582], [0.696, 9.883, 18.423]]}, "structure_after_r2SCAN": {"cell_angstrom": [10.5, 10.5, 29.0], "elements": "Si O Si O O O O O O Si O O O O Si Si O Si O Si O O O O Si O Si Si O O Si O O Si Si Si O O O Si O Si O O O Si Si Si Si O O O O O O O O O O O Si Si O O Si O O Si O O O O O O O Hf Hf O O Hf O O O Hf O O Hf O Hf O O Hf O Hf O O Hf Hf O O Hf O O Hf O O O O Hf Hf Hf O O O O O Hf O Hf O O O O O O O O Hf Hf O O O Hf Hf Hf O O O O O O Hf Hf O O Ga In O In O O O O In O Ga O O Ga O O Ga O In", "tags": "00010100001101010001111001111001111101100101001000011001000111011110001111212111112121212121211111221211212122221112212222211211122122121222122211111111111111111111", "positions_angstrom": [[9.522, 5.212, 6.497], [1.116, 10.161, 7.707], [8.882, 2.516, 6.49], [2.362, 9.872, 12.034], [2.77, 6.05, 5.664], [8.244, 2.977, 12.593], [8.828, 3.955, 5.713], [6.67, 3.954, 9.063], [2.35, 8.626, 5.782], [1.227, 9.735, 6.118], [9.327, 5.445, 12.643], [5.899, 8.526, 12.486], [7.623, 1.512, 6.223], [4.455, 7.957, 10.381], [9.323, 7.994, 6.436], [3.381, 4.376, 9.22], [2.025, 3.406, 5.402], [4.542, 7.228, 8.947], [2.175, 1.933, 7.452], [3.123, 0.453, 11.149], [8.595, 1.191, 10.635], [0.793, 1.847, 9.626], [2.594, 1.952, 11.533], [5.944, 7.46, 8.129], [6.15, 8.318, 6.749], [4.726, 0.196, 11.302], [9.712, 7.011, 12.263], [10.279, 7.998, 9.512], [2.841, 0.283, 9.534], [8.635, 5.38, 7.864], [1.447, 2.0, 5.995], [7.053, 9.593, 10.405], [6.272, 2.334, 10.971], [8.96, 8.96, 14.519], [9.334, 4.042, 11.839], [1.43, 2.811, 10.804], [1.71, 0.561, 5.274], [4.253, 3.06, 9.497], [4.231, 4.568, 17.263], [3.375, 7.465, 6.233], [9.518, 6.581, 5.654], [7.552, 1.743, 11.74], [7.717, 8.217, 6.329], [4.331, 5.674, 9.555], [3.365, 7.484, 7.858], [2.111, 4.739, 6.378], [1.152, 3.666, 15.066], [8.258, 4.146, 8.84], [6.875, 0.624, 7.389], [3.033, 4.495, 7.674], [9.944, 7.774, 7.942], [6.968, 0.486, 12.597], [0.279, 3.32, 11.823], [5.924, 9.937, 6.841], [8.842, 2.826, 8.088], [9.787, 9.504, 9.932], [4.935, 7.755, 5.777], [0.576, 4.932, 6.876], [10.242, 9.147, 5.748], [1.332, 7.731, 9.644], [8.406, 10.295, 9.81], [5.796, 2.681, 9.476], [5.98, 1.523, 8.381], [9.48, 7.104, 10.647], [6.081, 9.925, 11.661], [8.904, 4.259, 10.305], [8.877, 8.182, 13.036], [1.67, 0.915, 8.605], [10.326, 1.927, 6.118], [8.086, 10.448, 8.234], [2.072, 4.182, 10.152], [2.483, 3.112, 14.371], [4.922, 4.685, 14.814], [5.093, 0.681, 19.848], [1.449, 4.602, 23.564], [10.05, 2.178, 19.382], [8.454, 6.047, 22.034], [4.983, 10.393, 17.434], [7.024, 8.79, 18.848], [10.248, 5.51, 19.196], [10.17, 1.118, 17.559], [1.359, 0.896, 19.638], [6.698, 2.212, 21.558], [9.204, 1.567, 15.878], [1.443, 2.159, 23.502], [1.027, 5.321, 14.814], [3.198, 3.454, 23.141], [0.191, 7.923, 18.135], [6.699, 3.461, 23.145], [1.471, 6.22, 20.016], [4.952, 9.853, 23.561], [3.102, 7.199, 19.336], [10.196, 7.454, 21.544], [3.418, 0.505, 18.767], [8.007, 3.234, 15.865], [2.757, 9.089, 19.225], [6.802, 0.188, 18.876], [5.353, 5.976, 16.398], [6.702, 10.181, 21.748], [8.455, 9.859, 23.559], [6.745, 6.976, 19.453], [3.202, 4.925, 21.749], [9.746, 5.628, 17.201], [3.713, 8.888, 16.213], [10.199, 10.18, 21.737], [3.392, 2.225, 17.758], [3.197, 2.204, 21.553], [10.005, 8.1, 15.361], [4.952, 0.796, 22.039], [10.202, 8.708, 23.127], [1.45, 0.793, 22.026], [10.191, 2.208, 21.547], [0.908, 3.761, 19.419], [6.479, 5.126, 12.535], [5.725, 2.186, 14.988], [8.45, 2.166, 23.51], [4.952, 6.044, 22.038], [6.796, 5.714, 17.88], [3.204, 8.707, 23.131], [6.712, 7.46, 21.552], [3.206, 7.453, 21.548], [3.204, 10.177, 21.74], [4.946, 4.605, 23.569], [2.04, 6.002, 17.738], [2.359, 10.148, 16.976], [1.452, 7.411, 23.497], [4.875, 6.351, 19.899], [0.608, 6.925, 16.472], [6.712, 4.112, 14.268], [8.462, 7.416, 23.509], [6.701, 4.932, 21.755], [8.971, 3.709, 18.652], [8.45, 0.8, 22.032], [1.451, 6.039, 22.03], [2.474, 4.027, 18.16], [4.945, 2.162, 23.515], [8.463, 0.894, 19.8], [4.957, 7.412, 23.507], [8.452, 4.61, 23.566], [10.201, 4.926, 21.745], [4.344, 7.506, 17.546], [6.707, 8.709, 23.137], [10.198, 3.456, 23.137], [1.453, 9.853, 23.552], [3.28, 6.583, 12.564], [5.98, 8.614, 14.301], [2.377, 8.011, 11.303], [2.246, 7.699, 15.344], [5.204, 6.491, 11.925], [4.882, 10.001, 14.878], [10.356, 2.779, 14.772], [4.882, 7.401, 15.022], [8.51, 6.17, 19.916], [3.965, 2.998, 15.73], [9.295, 0.055, 14.584], [5.939, 0.627, 15.928], [0.784, 7.225, 12.63], [7.45, 0.771, 16.976], [2.036, 6.558, 13.887], [1.352, 3.584, 16.683], [7.481, 8.88, 15.179], [8.163, 4.652, 17.072], [7.212, 5.586, 15.451], [0.718, 9.843, 18.303]]}, "run_times": ["melt and quench of 2 cells with the learned potential PET-MAD, 64 runs (164 atoms): 2,065 to 4,685 s each on 4 vCPUs (AMD EPYC, Intel Xeon).", "r²SCAN relaxation, 128 runs (164 atoms): 97 to 764 s each on 16 vCPUs (AMD EPYC, Intel Xeon).", "HSE06 single point, 4 runs (164 atoms): 404 to 773 s each on 16 vCPUs (AMD EPYC, Intel Xeon)."]}